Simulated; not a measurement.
{"formula": "BaFe4P12", "space_group": "Im-3", "property": "band gap", "method": {"name": "HSE06, without phonons or spin–orbit coupling", "program": "dft", "known_error": "In our tests HSE06 closed several narrow gaps, of up to 0.3 eV, and an optical one of 0.75 eV. A zero can also be false where the real crystal has a lower symmetry."}, "notes": ["The run keeps the crystal's symmetry, so it could miss a gap that needs orbitals or charges to order.", "The remaining notes are on the crystal's structure and ground state.", "r²SCAN puts the magnetic metals Cr, Fe and Co too low in energy beside many of their compounds, so one that has been made can seem unstable, most of all where that element is among its competing phases.", "r²SCAN can give a metal moments that are too large, or that the real one lacks, and can choose the wrong order."], "caution": "Some of these results are doubtful; see the notes after them.", "values": {"band_gap_eV": 0.0, "sizes_of_the_largest_moments_within_atomic_spheres_μB": {"Fe": 1.16}}, "structure": {"cell": {"a": 7.883}, "sites": [["Ba", "2a", 0, 0, 0], ["Fe", "8c", 0.25, 0.25, 0.25], ["P", "24g", 0, 0.1502, 0.356]], "relaxed_in": "r²SCAN", "starting_structure": "a guess, made by putting other elements into another crystal's structure, and relaxing or resizing it with learned potentials"}, "ground_state": {"method": "r²SCAN", "program": "dft", "energy_above_hull_meV_per_atom": 83, "band_gap_eV": 0.0, "magnetic_order": "ferromagnetic"}, "notes_on_the_results": {"notes": ["It isn't counted as a half-metal in HSE06: the minority spin has a gap of 0.22 eV, but the Fermi level lies at or beyond its upper edge.", "HSE06's run for the gap ends with other moments than the ground state's: the net moment per formula unit goes from 1.62 to 1.97 μB.", "The remaining notes are on the crystal's structure and ground state.", "In its magnetic order, a distortion strains the crystal by up to 0.3% and shifts atoms by up to 0.02 Å, which is averaged out in the structure that is given."]}, "run_times": {"this_property": ["HSE06 single point with band energies (17 atoms, 4×4×4 k-mesh, bands at 5 k-points, spin-polarised): 2.5 min on 16 vCPUs (AMD EPYC).", "HSE06 single point (17 atoms, 4×4×4 k-mesh, spin-polarised): 54 s on 16 vCPUs (AMD EPYC).", "Together these used 54 vCPU-minutes."]}}